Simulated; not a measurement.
{"formula": "Tl3CeU2Se6", "space_group": "C2/m", "property": "band gap", "method": {"name": "HSE06, without phonons or spin–orbit coupling", "program": "dft", "known_error": "We have no test on such magnets, and in our tests on four magnetic dioxides of actinides HSE06 missed the measured gap by 0.3 eV on average."}, "notes": ["Whether the gap is direct is judged in the zone of the magnetic cell, which is twice as large as the crystal's primitive cell and folds its bands.", "Spin–orbit coupling, which is left out, splits a partly filled f shell, and may change this gap markedly.", "The remaining notes are on the crystal's structure and ground state.", "r²SCAN leaves the 4f electron of trivalent Ce at the Fermi level, which can make an insulator a metal. A partly filled 4f shell has several states in r²SCAN, and a calculation can end in one that is up to 0.1 eV per atom above the lowest.", "A partly filled 5f shell has several states in r²SCAN, and a calculation can end in one that is up to 0.1 eV per atom above the lowest, with another gap and another ranking of the magnetic orders.", "The ground state's moments on uranium are the spins alone, without the orbital moments that spin–orbit coupling brings. The real moments on uranium, and their order, may be quite different, or they may vanish.", "r²SCAN puts the filled 5f levels of uranium too high and the empty ones too low, so the real gap may be much wider than r²SCAN's.", "r²SCAN+rVV10 can choose the wrong magnetic order, or give one to a crystal that really has none."], "caution": "The crystal's structure or ground state is in some doubt; see the notes after the results.", "values": {"band_gap_eV": 1.42, "gap_type": "indirect, but nearly direct", "least_direct_gap_eV": 1.43, "band_gap_with_spin_orbit_eV": null}, "structure": {"cell": {"a": 7.414, "b": 12.84, "c": 8.063, "beta": 107.85}, "sites": [["Tl", "2a", 0, 0, 0], ["Tl", "4g", 0, 0.3343, 0], ["Ce", "2d", 0, 0.5, 0.5], ["U", "4h", 0, 0.1671, 0.5], ["Se", "4i", 0.2326, 0, 0.7107], ["Se", "8j", 0.2395, 0.3313, 0.7125]], "relaxed_in": "r²SCAN+rVV10", "starting_structure": "a calculated one from the Alexandria database"}, "ground_state": {"method": "r²SCAN+rVV10", "program": "dft", "energy_above_hull_meV_per_atom": 9, "band_gap_eV": 0.62, "band_gap_with_spin_orbit_eV": 0.51, "magnetic_order": "antiferromagnetic"}, "notes_on_the_results": {"notes": ["HSE06 with spin–orbit coupling isn't set up here for magnets. The change that the coupling makes in r²SCAN+rVV10 would leave a gap of 1.31 eV, but what it does to this partly filled shell there needn't hold in HSE06.", "The remaining notes are on the crystal's structure and ground state.", "The ground state's band edges weren't searched for again with spin–orbit coupling, so its gap with that may be too wide."]}, "run_times": {"this_property": ["HSE06 single point with band energies, with its SCF unconverged, 2 runs (24 atoms, 12 k-points, bands at 8 k-points, spin-polarised): 4.2 to 7.4 min each on 32 vCPUs (Intel Xeon).", "PBEsol+U single point, with its SCF unconverged (24 atoms, 4 k-points, spin-polarised): 15 min on 4 vCPUs (Intel Xeon).", "PBEsol+U single point, 2 runs (24 atoms, 4 k-points, spin-polarised): 41 s to 15 min each on 4 vCPUs (Intel Xeon).", "PBEsol+U search for the lowest filling of the orbitals (24 atoms, 4 k-points, spin-polarised, light settings): 8.4 min on 4 vCPUs (Intel Xeon).", "HSE06 single point with band energies (24 atoms, 12 k-points, bands at 8 k-points, spin-polarised): 44 min on 32 vCPUs (Intel Xeon).", "Together these used 32 vCPU-hours."]}}